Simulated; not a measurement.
{"formula": "Co(OH)2", "space_group": "C2/m", "property": "band gap", "method": {"name": "HSE06, without phonons or spin–orbit coupling", "program": "dft", "known_error": "In our tests on 44 magnetic insulators of 3d metals, HSE06 missed the measured gap, mostly an edge of absorption, by 0.7 eV on average, and was usually too wide."}, "notes": ["Whether the gap is direct is judged in the zone of the magnetic cell, which is twice as large as the crystal's primitive cell and folds its bands.", "Excitations within a partly filled d shell can absorb light far below this gap.", "The remaining notes are on the crystal's structure and ground state.", "r²SCAN+U+rVV10 can choose the wrong magnetic order, or give one to a crystal that really has none.", "With a U, an order of the d orbitals can distort a crystal far more than it really does."], "values": {"band_gap_eV": 4.33, "gap_type": "direct", "least_direct_gap_eV": 4.33, "sizes_of_the_largest_moments_within_atomic_spheres_μB": {"Co": 2.65}}, "structure": {"cell": {"a": 5.503, "b": 3.165, "c": 4.53, "beta": 91.09}, "sites": [["Co", "2a", 0, 0, 0], ["O", "4i", 0.3349, 0, 0.7691], ["H", "4i", 0.3355, 0, 0.5563]], "relaxed_in": "r²SCAN+U+rVV10 (U = 2.3 eV on Co)", "starting_structure": "a calculated one from the Materials Project"}, "ground_state": {"method": "r²SCAN+U+rVV10", "program": "dft", "energy_above_hull_meV_per_atom": 0, "band_gap_eV": 3.2, "magnetic_order": "antiferromagnetic"}, "notes_on_the_results": {"notes": ["The remaining notes are on the crystal's structure and ground state.", "The crystal's relaxation began in space group P-3m1 with 5 atoms in the primitive cell, and didn't keep that symmetry."]}, "run_times": {"this_property": ["HSE06 single point with band energies (10 atoms, 60 k-points, bands at 4 k-points, spin-polarised): 10 s on 16 vCPUs (AMD EPYC)."]}}